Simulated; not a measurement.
{"formula": "Sr2CoIr", "space_group": "R3m", "property": "altermagnetism and spin splitting", "method": {"name": "r²SCAN+rVV10", "program": "dft", "known_error": "Its classing of a given order agreed with a second analysis for all 137 antiferromagnets in our tests, so it is as sure as the calculated order and structure."}, "notes": ["The values leave out spin–orbit coupling.", "The remaining notes are on the crystal's structure and ground state.", "r²SCAN puts the magnetic metals Cr, Fe and Co too low in energy beside many of their compounds, so one that has been made can seem unstable, most of all where that element is among its competing phases.", "r²SCAN+rVV10 can give a metal moments that are too large, or that the real one lacks, and can choose the wrong order."], "caution": "The crystal's structure or ground state is in some doubt; see the notes after the results.", "structure": {"cell": {"a": 4.109, "c": 24.706}, "sites": [["Sr", "3a", 0, 0, 0], ["Sr", "3a", 0, 0, 0.1713], ["Co", "3a", 0, 0, 0.4189], ["Ir", "3a", 0, 0, 0.7524]], "relaxed_in": "r²SCAN+rVV10", "starting_structure": "a calculated one from the Alexandria database"}, "values": {"is_altermagnet": false, "largest_spin_moment_within_a_sphere_μB": 1.59}, "ground_state": {"method": "r²SCAN+rVV10", "program": "dft", "energy_above_hull_meV_per_atom": 47, "magnetic_order": "antiferromagnetic"}, "notes_on_the_results": {"notes": ["In the calculated order, spins are parallel out to 8.22 Å, and opposed in all of the Co–Co pairs at 8.57 Å and in all at 9.50 Å. The real crystal's pattern can be another.", "It isn't an altermagnet, since a translation takes one spin's atoms to the other's, which makes the two spins' bands the same at every k-point. None of the orders that were searched is one.", "The remaining notes are on the crystal's structure and ground state.", "Against the structure on which the magnetic orders were first compared, the lowest one's relaxation strains the crystal by up to 2.1%."]}}